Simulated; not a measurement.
{"formula": "CaAgAl", "space_group": "Pnma", "property": "orbital make-up of the electronic states", "method": {"name": "r²SCAN, with Löwdin's projections of the states", "program": "our DFT code", "known_error": "In our tests on 61 crystals, our DFT code and VASP agreed within 0.05 eV on a centre and 1 point on a share nine times in ten, but another choice of orbitals often changes a share by 10 to 60% of itself, and typically moves a centre by 0.1 eV, or by 0.3 for an early metal's d and 0.7 for a metal's p."}, "notes": ["Our DFT code projects the states on free atoms' orbitals, made orthogonal by Löwdin's method, and our own script averages over energy, so counts and shares are approximate.", "A shell's centre is the mean energy of the middle 80% of its filled states, over all its element's atoms, and its marks are the means around their 10% and 90% points. Its count includes its share of the bonds, so a formally empty shell has one too.", "Energies are from the Fermi level, and states are counted down to −12 eV, or −17 for Al 3p. A shell may have gaps between its marks, so its centre is a mean and needn't be a level. Weight in a distant band can pull a mark far out, and the centre too.", "Densities of states are of both spins, and are converged to about 5%, except beside narrow peaks and in dips. Those at the Fermi level are averaged over about 0.1 eV, so beside a steep edge they take in its tail.", "The rest of the states lies in shells that aren't named, such as most elements' outer s, or in no orbital, as between the atoms. Most metals' empty p shells aren't projected on, so their neighbours' counts and shares take in part of that weight.", "The empty d shell of Ca is projected on for the shares, and not for the counts.", "The d shell of Ca is wide enough to take in part of the neighbours' states, so its weight at the Fermi level can be too high."], "structure": {"cell": {"a": 7.279, "b": 4.518, "c": 8.058}, "sites": [["Ca", "4c", 0.0234, 0.25, 0.1781], ["Ag", "4c", 0.2833, 0.25, 0.871], ["Al", "4c", 0.1411, 0.25, 0.5567]], "relaxed_in": "r²SCAN", "starting_structure": "a calculated one from the Open Quantum Materials Database"}, "values": {"filled_shells": {"Ag 4d": {"electrons_per_atom": 9.8, "centre_eV": -5.5, "lower_mark_eV": -6.0, "upper_mark_eV": -5.0}, "Al 3p": {"electrons_per_atom": 2.9, "centre_eV": -2.25, "lower_mark_eV": -5.7, "upper_mark_eV": -0.4}}, "states_at_the_fermi_level_per_eV_per_atom": 0.32, "mean_states_per_eV_per_atom_in_ranges_from_the_fermi_level": {"−1.5 to 0 eV": 0.45, "−0.3 to 0 eV": 0.37, "0 to 0.3 eV": 0.35, "0 to 1.5 eV": 0.45}, "shares_at_the_fermi_level_percent": {"Al 3p": 47, "Ca 3d": 29, "Ag 4d": 4, "the rest": 20}, "states_at_the_fermi_level_per_eV_per_atom_of_its_element": {"Ca 3d": 0.28, "Ag 4d": 0.038, "Al 3p": 0.45}}, "ground_state": {"method": "r²SCAN", "program": "our DFT code", "energy_above_hull_meV_per_atom": 2, "magnetic_order": "none"}, "notes_on_the_results": {"notes": ["Within 1.5 eV of the Fermi level the density of states, per eV and atom and averaged over about 0.1 eV, is highest (0.60) at the upper end of that range. Within 1.5 eV of the Fermi level it is lowest (0.32) at the Fermi level."]}, "run_times": {"this_property": ["Our DFT code, r²SCAN single point with density of states, 2 runs (12 atoms, 200 k-points, 1,080-point k-mesh for the density of states): 25 s each on 16 vCPUs (AMD EPYC).", "Of these, the runs added for the analysis of the shells (methods run: r²SCAN) used 6.7 vCPU-minutes.", "Of these, the runs added for the analysis of the Fermi level (methods run: r²SCAN) used 6.7 vCPU-minutes.", "A calculation may also rest on runs that weren't added for it."]}}